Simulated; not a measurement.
{"formula": "SrCaAg2I6", "space_group": "R-3", "property": "relaxed structure and formation energy", "method": {"name": "r²SCAN+rVV10", "program": "our DFT code"}, "notes": ["A learned potential took the relaxation's first steps, and DFT finished it. No distortion of lower symmetry was looked for, except any that an order of spins or orbitals brings, so the crystal may be unstable against one.", "The values with spin–orbit coupling rest on a further run, with no atom moved. All the others leave it out. In our tests on six compounds, our DFT code and VASP differed by 0.01 eV per atom on average in the coupling's effect on the formation energy.", "The hull is built from a list of measured and predicted phases of these elements, in the same method. Most of those were relaxed by a learned potential and then loosely by DFT, which in a few left the potential's cell as it was.", "In our tests the cohesive energies of 22 transition metals missed by 0.4 eV per atom on average, and a compound carries its elements' errors in proportion.", "Our list of phases has no other structure of this formula, so none was compared.", "r²SCAN+rVV10 puts Cu's and Ag's filled d levels too high, so such a compound's gap is typically 1 to 2 eV too narrow, and can close.", "With spin–orbit coupling a gap in r²SCAN+rVV10 is usually too narrow, so it needn't be nearer the real one than the gap without."], "values": {"formation_energy_eV_per_atom": -1.185, "energy_above_hull_meV_per_atom": 61, "cohesive_energy_eV_per_atom": 3.11, "band_gap_eV": 3.53, "gap_is_direct": true, "least_direct_gap_eV": 3.53, "density_g_per_cm3": 4.63, "volume_Å3_per_atom": 39.58, "magnetic_order": "none", "formation_energy_with_spin_orbit_eV_per_atom": -1.167, "band_gap_with_spin_orbit_eV": 3.3, "least_direct_gap_with_spin_orbit_eV": 3.3, "dimensions_of_bonding": 3, "is_polar": false, "nearest_neighbours_Å": {"Ag–I": 2.76, "Ca–I": 3.1, "Sr–I": 3.24}, "neighbours": {"Ag": "3 I at 2.76 Å [AgI₃ trigonal plane]", "Sr": "6 I at 3.24 Å [SrI₆ octahedron]", "Ca": "6 I at 3.10 Å [CaI₆ octahedron]", "I": "1 Ag at 2.76 Å, 1 Ca at 3.10 Å and 1 Sr at 3.24 Å"}, "lowest_mixture_of_other_formulas": [{"formula": "AgI", "space_group": "P6_3mc", "share_of_atoms": 0.4, "formation_energy_eV_per_atom": -0.269, "structure_is_from": "the Materials Project"}, {"formula": "CaI2", "space_group": "P-3m1", "share_of_atoms": 0.3, "formation_energy_eV_per_atom": -1.849, "structure_is_from": "the Materials Project"}, {"formula": "SrI2", "space_group": "Pnma", "share_of_atoms": 0.3, "formation_energy_eV_per_atom": -1.944, "structure_is_from": "the Materials Project"}], "energy_above_that_mixture_meV_per_atom": 61}, "structure": {"cell": {"a": 7.997, "c": 21.439}, "sites": [["Ag", "6c", 0, 0, 0.2459], ["Sr", "3a", 0, 0, 0], ["Ca", "3b", 0, 0, 0.5], ["I", "18f", 0.0057, 0.3227, 0.5819]], "relaxed_in": "r²SCAN+rVV10", "before_relaxation": {"source": "a calculated one from the Alexandria database", "space_group": "R-3", "cell": {"a": 8.012, "c": 22.711}, "sites": [["Ag", "6c", 0, 0, 0.2454], ["Sr", "3a", 0, 0, 0], ["Ca", "3b", 0, 0, 0.5], ["I", "18f", 0.0088, 0.3239, 0.5812]]}}, "notes_on_the_results": {"notes": ["Through its 3 I, Ag shares corners with 3 Sr and 3 Ca. Through its 6 I, Sr shares corners with 6 Ag and 6 Ca. Through its 6 I, Ca shares corners with 6 Ag and 6 Sr.", "The formation energy is relative to fcc Ag, fcc Sr (ferromagnetic in r²SCAN+rVV10, unlike the real metal; the moments lower that metal by about 8 meV per Sr atom), fcc Ca and solid I₂.", "No moments survive from a start with parallel spins.", "The band gap is direct, at Γ."], "on_the_method": {"known_error": "On compounds with a large volume per atom in our tests, it missed measured formation enthalpies by 0.06 eV per atom and volumes by 1.7% on average. Its competing phases and elements may have used any of our builds. Put on one zero, their energies agreed within 0.13 meV per atom in nine of ten, but about one magnetic run in fifty ended in another state."}}, "run_times": {"relaxation_and_ground_state": ["The learned potential PET-MAD, first guess at the structure, which DFT may not use (10 atoms): 12 s on 4 vCPUs (Intel Xeon).", "Our DFT code, r²SCAN+rVV10 single point, 2 runs (10 atoms): 7 s (16 k-points) and 13 s (3×3×3 k-mesh, spin-polarised) on 4 vCPUs (Intel Xeon).", "Our DFT code, r²SCAN+rVV10 relaxation (10 atoms, 3×3×3 k-mesh, 7 steps): 23 s on 4 vCPUs (Intel Xeon).", "Our DFT code, r²SCAN+rVV10 relaxation (10 atoms, 100 k-points, 2 steps): 12 s on 16 vCPUs (Intel Xeon).", "Our DFT code, r²SCAN+rVV10 single point with band energies (10 atoms, 3×3×3 k-mesh, bands at 52 k-points): 15 s on 16 vCPUs (Intel Xeon).", "Our DFT code, r²SCAN+rVV10 single point with band energies (10 atoms, 3×3×3 k-mesh, bands at 4 k-points): 9 s on 4 vCPUs (Intel Xeon).", "Our DFT code, r²SCAN+rVV10+SOC single point with band energies, 2 runs (10 atoms, 16 k-points): 9 s (with a search for the band edges over many further k-points) and 13 s (bands at 8 k-points) on 16 vCPUs.", "Together these used 17 vCPU-minutes."]}}